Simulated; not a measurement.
{"formula": "Li3V2O4F2", "space_group": "P2_1/m", "property": "electric field gradients and quadrupole couplings", "method": {"name": "r²SCAN+U (U = 1 eV on V)", "program": "dft", "known_error": "In our tests on 74 crystals, none a known magnet or with a U, 83 quadrupole couplings lay typically 10% from the measured ones, but small ones can be far off, and in four salts with nearly degenerate d orbitals Fe's Mössbauer splittings were mostly 1.6 to 3 times too large."}, "notes": ["The gradients are for atoms at rest. Vzz is the tensor's principal value of largest size. A coupling is the size of eQVzz/h, for the isotope's tabulated quadrupole moment Q (Stone, IAEA, INDC(NDS)-0833, 2021). A site's number counts its element's sites in the structure's order.", "The gradients are those of the magnetic state, whose order, uneven filling of the orbitals or slight distortion can give a site a gradient or an asymmetry that the structure's symmetry forbids. Where it makes a site's atoms differ, the largest is given. An NQR line leaves out the hyperfine field of that order, which would split it.", "The remaining notes are on the crystal's structure and ground state.", "In our tests on oxides, the gap in r²SCAN with a U missed measured ones by 0.5 eV on average, and was about as often too wide as too narrow.", "r²SCAN+U can choose the wrong magnetic order, or give one to a crystal that really has none."], "caution": "Some of these results are doubtful; see the notes after them.", "structure": {"cell": {"a": 5.035, "b": 5.971, "c": 7.768, "beta": 103.2}, "sites": [["Li", "2e", 0.3254, 0.25, 0.3773], ["Li", "4f", 0.2162, 0.5011, 0.6157], ["V", "2a", 0, 0, 0], ["V", "2e", 0.514, 0.25, 0.9896], ["O", "2e", 0.2224, 0.25, 0.1273], ["O", "2e", 0.7699, 0.25, 0.8632], ["O", "4f", 0.292, -0.0027, 0.864], ["F", "2d", 0.5, 0, 0.5], ["F", "2e", 0.023, 0.25, 0.4826]], "relaxed_in": "r²SCAN+U (U = 1 eV on V)", "starting_structure": "a calculated one from the Materials Project"}, "values": {"sites": {"Li1": {"Vzz_1e21_V_per_m2": -0.155, "asymmetry": 0.94, "isotope": "7Li", "quadrupole_coupling_size_MHz": 0.15, "highest_NQR_line_MHz": 0.085}, "Li2": {"Vzz_1e21_V_per_m2": -0.186, "asymmetry": 0.41, "isotope": "7Li", "quadrupole_coupling_size_MHz": 0.18, "highest_NQR_line_MHz": 0.093}, "V1": {"Vzz_1e21_V_per_m2": 6.53, "asymmetry": 0.72, "Vzz_axis": "at 68° to its shortest bond (to O)", "isotope": "51V", "quadrupole_coupling_size_MHz": 8.22, "highest_NQR_line_MHz": 1.66}, "V2": {"Vzz_1e21_V_per_m2": 4.65, "asymmetry": 0.35, "Vzz_axis": "towards a neighbouring O", "isotope": "51V", "quadrupole_coupling_size_MHz": 5.85, "highest_NQR_line_MHz": 1.24}, "O1": {"Vzz_1e21_V_per_m2": -0.55, "asymmetry": 0.98, "isotope": "17O", "quadrupole_coupling_size_MHz": 0.343, "highest_NQR_line_MHz": 0.091}, "O2": {"Vzz_1e21_V_per_m2": -2.53, "asymmetry": 0.18, "isotope": "17O", "quadrupole_coupling_size_MHz": 1.56, "highest_NQR_line_MHz": 0.466}, "O3": {"Vzz_1e21_V_per_m2": -1.44, "asymmetry": 0.47, "isotope": "17O", "quadrupole_coupling_size_MHz": 0.888, "highest_NQR_line_MHz": 0.256}, "F1": {"Vzz_1e21_V_per_m2": -3.81, "asymmetry": 0.25}, "F2": {"Vzz_1e21_V_per_m2": -2.53, "asymmetry": 0.62}}}, "ground_state": {"method": "r²SCAN+U", "program": "dft", "energy_above_hull_meV_per_atom": 79, "magnetic_order": "ferromagnetic", "kind_of_order_is_decided_in_this_method": false}, "notes_on_the_results": {"notes": ["By Löwdin's projections, V1's d orbitals hold 3.27 electrons, and dxy + dx²−y² − (dxz + dyz)/2 − dz² is +0.31, with z along the axis of Vzz; V2's d orbitals hold 3.19 electrons, and dxy + dx²−y² − (dxz + dyz)/2 − dz² is +0.51, with z along the axis of Vzz. These counts move charge from anions to cations, so they compare only between sites with like neighbours, and to about 0.03 electron. A positive imbalance makes Vzz more positive, but uneven p orbitals, which aren't counted, often outweigh it.", "Where the asymmetry is near 1, Vzz's sign and axis say little.", "The remaining notes are on the crystal's structure and ground state.", "The magnetic order is undecided, since the lowest states are too close to rank with confidence.", "The electrons with a U may settle in several states, and this is the lowest that a search found in this cell."]}, "run_times": {"this_property": ["r²SCAN+U single point with electric field gradients (22 atoms, 180 k-points, spin-polarised): 46 s on 16 vCPUs (Intel Xeon).", "r²SCAN+U single point (22 atoms, 180 k-points, spin-polarised): 58 s on 16 vCPUs (Intel Xeon).", "Together these used 28 vCPU-minutes."]}}